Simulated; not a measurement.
{"formula": "HgGeSb2", "space_group": "I-42d", "property": "Bader charges", "method": {"name": "r²SCAN+rVV10, with Bader's analysis of the density", "program": "our DFT code", "known_error": "In our tests on over 100 crystals, our DFT code's and VASP's mean charges of an element differed by 0.01 e in the median, and by about 0.3 e at most, in perchlorates, where our DFT code's match a calculation with all the electrons."}, "notes": ["A Bader charge is not an oxidation state: in a salt it's usually smaller, and in an alloy it also counts how the atoms share the space.", "Our own script averages the atoms' charges, and gives any maximum of the density on a bond between two like atoms of a non-metal or metalloid to those atoms.", "Electrons between the atoms, as in an electride, count as an atom's unless the density has a maximum there.", "The values leave out spin–orbit coupling."], "caution": "The crystal's structure or ground state is in some doubt; see the notes after the results.", "values": {"mean_charges_e": {"Hg": -0.16, "Ge": 0.0, "Sb": 0.08}, "mean_basin_volumes_Å3": {"Hg": 31.0, "Ge": 25.1, "Sb": 33.9}}, "structure": {"cell": {"a": 6.351, "c": 12.296}, "sites": [["Hg", "4a", 0, 0, 0], ["Ge", "4b", 0, 0, 0.5], ["Sb", "8d", 0.2674, 0.25, 0.125]], "relaxed_in": "r²SCAN+rVV10", "starting_structure": "a calculated one from the Alexandria database"}, "ground_state": {"method": "r²SCAN+rVV10", "program": "our DFT code", "energy_above_hull_meV_per_atom": 97, "magnetic_order": "none"}, "notes_on_the_results": {"notes": ["The remaining notes are on the crystal's structure and ground state.", "The ground state's bands, in r²SCAN+rVV10, touch or overlap only slightly, and that functional can close a real gap."]}, "run_times": {"this_property": ["Our DFT code, r²SCAN+rVV10 single point with Bader charges (8 atoms, 147 k-points): 30 s on 4 vCPUs (AMD EPYC)."]}}